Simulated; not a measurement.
{"formula": "DyCo4B", "space_group": "P6/mmm", "property": "plasma frequency and Fermi velocity", "method": {"name": "r²SCAN", "program": "Our DFT code and BoltzTraP2 26.3.1", "known_error": "In our tests on 28 metals, its plasma frequencies missed the measured ones by 13% in the median and were mostly too high, most of all in the magnets Fe and FeSn, at 1.7 and 2.6 times the measured."}, "notes": ["BoltzTraP2 interpolated the bands from 1584 irreducible k-points. The sums over the Fermi surface are at 300 K, without spin–orbit coupling. The plasma frequency is Drude's, unscreened. All electrons are taken to have one mean free path λ, which isn't calculated. Correlations that make electrons heavier are left out.", "These are the figures of the magnetic order that is given, and can change much with that order.", "The remaining notes are on the crystal's structure and ground state.", "Dy is calculated as trivalent, with its 4f electrons held in the core, so their moment and levels are left out. Its PAW file is pslibrary's, regenerated with an added f projector that was set by agreement with VASP.", "r²SCAN puts the magnetic metals Cr, Fe and Co too low in energy beside many of their compounds, so one that has been made can seem unstable, most of all where that element is among its competing phases.", "r²SCAN can give a metal moments that are too large, or that the real one lacks, and can choose the wrong order."], "caution": "The crystal's structure or ground state is in some doubt; see the notes after the results.", "structure": {"cell": {"a": 5.006, "c": 6.756}, "sites": [["Dy", "1a", 0, 0, 0], ["Dy", "1b", 0, 0, 0.5], ["Co", "2c", "1/3", "2/3", 0], ["Co", "6i", 0.5, 0, 0.2859], ["B", "2d", "1/3", "2/3", 0.5]], "relaxed_in": "r²SCAN", "starting_structure": "a calculated one from the Materials Project"}, "values": {"plasma_frequency_eV": 3.27, "rms_fermi_velocity_1e5_m_per_s": 3.03, "resistivity_times_mean_free_path_1e-16_ohm_m2": 16.5, "lowest_plasma_frequency_eV": 2.84, "highest_plasma_frequency_eV": 4.0, "resistivity_times_mean_free_path_along_best_axis_1e-16_ohm_m2": 14.6, "resistivity_times_mean_free_path_along_worst_axis_1e-16_ohm_m2": 17.7, "spin_polarisation_of_current_percent": 42}, "ground_state": {"method": "r²SCAN", "program": "our DFT code", "energy_above_hull_meV_per_atom": 47, "magnetic_order_without_4f_moments": "ferromagnetic", "kind_of_order_is_decided_in_this_method": false}, "notes_on_the_results": {"notes": ["The plasma frequency is 2.84 eV in the ab plane and 4.00 along c, with a root mean square of 3.27.", "The resistivity times λ is 17.7 × 10⁻¹⁶ Ω m² in the ab plane and 14.6 along c, with a harmonic mean of 16.5.", "The mean plasma frequency is 2.76 eV for the majority spin and 1.76 eV for the minority spin, which add in squares. In these sums the two spins have 0.21 and 0.34 states per eV and atom, with root-mean-square velocities of 4.16 and 2.06 × 10⁵ m/s. With one relaxation time, the current's spin polarisation is 42%, in favour of the majority spin.", "The remaining notes are on the crystal's structure and ground state.", "The magnetic order is undecided, since no other order was obtained on this structure.", "A distortion to a lower symmetry strains the crystal by up to 1.3% and shifts atoms by up to 0.03 Å, which is averaged out in the structure that is given."]}, "run_times": {"this_property": ["Our DFT code, r²SCAN single point with band energies, 11 runs (12 atoms, 800 k-points, spin-polarised): from 36 s (bands at 90 k-points) to 64 s (bands at 320 k-points) on 16 vCPUs (AMD EPYC), summing to 8.8 min.", "BoltzTraP2, band interpolation and Boltzmann transport, 4 runs (12 atoms): from 10 s (19 bands, 90 irreducible k-points) to 43 s (20 bands, 1,584 irreducible k-points) on 4 vCPUs (Intel Xeon), summing to 75 s.", "Together these used 2.4 vCPU-hours."]}}